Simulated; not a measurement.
{"formula": "Sc3PdAg2", "space_group": "P4/mmm", "property": "electric field gradients and quadrupole couplings", "method": {"name": "r²SCAN", "program": "our DFT code", "known_error": "In our tests on 74 crystals, 83 quadrupole couplings of various elements lay typically 10% from the measured ones, and within 25% four times in five, though small ones can be far off."}, "notes": ["The gradients are for atoms at rest. Vzz is the tensor's principal value of largest size. A coupling is the size of eQVzz/h, for the isotope's tabulated quadrupole moment Q (Stone, IAEA, INDC(NDS)-0833, 2021). A site's number counts its element's sites in the structure's order.", "The gradient at Pd is what is left of large parts that cancel. In our repeats of gradients over 0.3 × 10²¹ V/m² that passed our other checks, our DFT code's and VASP's sizes differed by over a quarter at 3 of 36 sites of Pd and 12 of 55 of Pt."], "caution": "Some of these results are doubtful; see the notes after them.", "values": {"sites": {"Sc1": {"Vzz_1e21_V_per_m2": -0.37, "asymmetry": 0.0, "Vzz_axis": "along c", "isotope": "45Sc", "quadrupole_coupling_size_MHz": 1.95, "highest_NQR_line_MHz": 0.418}, "Sc2": {"Vzz_1e21_V_per_m2": 0.38, "asymmetry": 0.0, "Vzz_axis": "along c (towards a neighbouring Sc)", "isotope": "45Sc", "quadrupole_coupling_size_MHz": 2.02, "highest_NQR_line_MHz": 0.432}, "Pd": {"Vzz_1e21_V_per_m2": -1.03, "asymmetry": 0.0, "isotope": "105Pd", "quadrupole_coupling_size_MHz": 16.5, "highest_NQR_line_MHz": 4.95}, "Ag": {"Vzz_1e21_V_per_m2": 0.38, "asymmetry": 0.0}}}, "structure": {"cell": {"a": 3.368, "c": 10.162}, "sites": [["Sc", "1a", 0, 0, 0], ["Sc", "2g", 0, 0, 0.3432], ["Pd", "1d", 0.5, 0.5, 0.5], ["Ag", "2h", 0.5, 0.5, 0.1714]], "relaxed_in": "r²SCAN", "starting_structure": "a calculated one from the Alexandria database"}, "ground_state": {"method": "r²SCAN", "program": "our DFT code", "energy_above_hull_meV_per_atom": 3, "magnetic_order": "none"}, "notes_on_the_results": {"notes": ["At Sc1, a coarser mesh of k-points changes the gradient by 7%.", "At Sc2, a coarser mesh of k-points changes the gradient by 8%.", "At Pd and Ag, a coarser mesh of k-points may change the gradient by up to a quarter, or by 0.04 × 10²¹ V/m² where it is small."]}, "run_times": {"this_property": ["Our DFT code, r²SCAN single point with electric field gradients (6 atoms, 3,380 k-points): 11 s on 16 vCPUs (AMD EPYC).", "Our DFT code, r²SCAN single point with electric field gradients (6 atoms, 1,568 k-points): 16 s on 4 vCPUs (AMD EPYC).", "Together these used 4.0 vCPU-minutes."]}}